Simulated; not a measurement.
{"formula": "Li2TiF6", "space_group": "P4_2/mnm", "property": "large polarons", "method": {"name": "r²SCAN, by Fröhlich's model and Feynman's solution of it, from the band masses, the Born charges and the vibrations at Γ", "program": "dft", "known_error": "In our tests on six simple semiconductors and halides, the electrons' coupling lay within 20% of the value that follows from measurements in five (listed by Devreese, arXiv:cond-mat/0004497) and was half of it in CuCl (whose measured phonon we took from memory), and holes, edges of d or f bands and compounds of Pb, Bi or Po weren't tested."}, "notes": ["Masses are in electron masses, at the polar phonons' energy from each band edge, and α is the Fröhlich coupling. The model leaves out short-range forces, which can trap a carrier whatever its α.", "The remaining notes are on the crystal's structure and ground state.", "The gap of a halide in r²SCAN is typically 25 to 35% too narrow, by our tests."], "caution": "Some of these results are doubtful; see the notes after them.", "values": {"electron_frohlich_coupling": 20.2, "electron_polaron_binding_meV": null, "electron_polaron_mass_m_e": null, "hole_frohlich_coupling": 8.11, "hole_polaron_binding_meV": null, "hole_polaron_mass_m_e": null, "mean_longitudinal_polar_phonon_meV": 75}, "structure": {"cell": {"a": 4.623, "c": 8.876}, "sites": [["Li", "4e", 0, 0, 0.3384], ["Ti", "2a", 0, 0, 0], ["F", "4f", 0.2874, 0.2874, 0], ["F", "8j", 0.3056, 0.3056, 0.3452]], "relaxed_in": "r²SCAN", "starting_structure": "a measured one from the Crystallography Open Database"}, "ground_state": {"method": "r²SCAN", "program": "dft", "energy_above_hull_meV_per_atom": 0, "magnetic_order": "none"}, "notes_on_the_results": {"notes": ["ε∞ is 2.37 and ε₀ is 8.44, and 1/ε∞ − 1/ε₀, as a mean over directions, is 0.303. The longitudinal polar modes that screen most lie between 50 and 89 meV.", "Electrons, at Γ: the conductivity mass is 20, and α uses ⟨√m⟩² = 24. Summed over the polar modes, α is 20.20, and with a mean phonon of 74 meV the length √(ħ/2mω) is 1.5 Å. The polaron is bound by 3430 meV, and its mass is 120000. With the band's anisotropy, the coupling is taken to add to the polaron's mass as α = 24.11 would in a round band. By direction and band, the masses run from about 11 to 48 or more, so one mass stands for them only roughly. The polaron's binding and mass count as no value, since so strongly coupled a carrier may well trap itself and hop, which a large polaron's model doesn't describe. Another valley at M, 0.05 eV further from the gap, is left out.", "Holes, at Γ: the conductivity mass is 3.8, and α uses ⟨√m⟩² = 3.9. Summed over the polar modes, α is 8.11, and with a mean phonon of 75 meV the length √(ħ/2mω) is 3.6 Å. The polaron is bound by 738 meV, and its mass is 140. The polaron's binding and mass count as no value, since so strongly coupled a carrier may well trap itself and hop, which a large polaron's model doesn't describe."]}, "run_times": {"this_property": ["r²SCAN DFPT Γ-point phonons, permittivity and Born charges with their ground state (18 atoms, 75 k-points, further k-points of its own for the field's response): 23 s on 16 vCPUs (AMD EPYC).", "r²SCAN single point with band energies, 4 runs (18 atoms, 75 k-points): from 6 s (bands at 9 k-points) to 11 s (bands at 49 k-points) on 4 vCPUs, summing to 31 s.", "Together these used 8.2 vCPU-minutes."]}}